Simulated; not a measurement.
{"formula": "FeAm2SbO7", "space_group": "Imma", "property": "refractive index and optical absorption", "method": {"name": "r²SCAN+U by independent particles, moved to HSE06's gap, without excitons, local fields, phonons or spin–orbit coupling", "program": "dft", "known_error": "We have no test on magnets, and in our tests on 54 other crystals with direct gaps over 1.2 eV, it missed the refractive index measured below the gap by 3% on average."}, "notes": ["Spin–orbit coupling, which is left out, splits a partly filled f shell, and may change the gap and this spectrum markedly.", "HSE06 can hold up moments and open a false gap in a compound that is really a metal, as many with one d electron or a mixed valence are.", "The onsets share the error of HSE06's gap. We have no test on such magnets, and in our tests on four magnetic dioxides of actinides HSE06 missed the measured gap by 0.3 eV on average.", "Coordinates of k are in the reciprocal axes of the conventional cell.", "The remaining notes are on the crystal's structure and ground state.", "Nearly all the compounds of Am from which the hull is built are copies of like elements' compounds, so a missing competing phase is likelier than usual.", "A partly filled 5f shell has several states in r²SCAN, and a calculation can end in one that is up to 0.1 eV per atom above the lowest, with another gap and another ranking of the magnetic orders. In our tests against measurement, r²SCAN bound trivalent americium too weakly, by about 0.8 eV for each Am atom, and tetravalent by 0.4. So it can make americium divalent where it really isn't.", "The ground state's moments on americium are the spins alone, without the orbital moments that spin–orbit coupling brings. In trivalent americium, the usual kind, the orbital moment cancels the spin, so americium may really have no moment.", "r²SCAN puts the filled 5f levels of americium too high and the empty ones too low, so the real gap may be much wider than r²SCAN's, as it was by 1.5 to 2 eV in our tests of three dioxides.", "The ground state's two gaps alone don't show whether spin–orbit coupling has inverted the bands.", "r²SCAN+U can choose the wrong magnetic order, or give one to a crystal that really has none."], "caution": "Some of these results are doubtful; see the notes after them.", "values": {"refractive_index_at_long_wavelengths": 2.21, "electronic_permittivity": 4.9, "refractive_index_at_589_nm": 2.43, "refractive_index_at_589_nm_by_polarisation": {"along a": 2.49, "along b": 2.37, "along c": 2.41}, "birefringence_at_long_wavelengths": 0.073, "birefringence_at_589_nm": 0.123, "abbe_number": null, "onset_of_direct_absorption_at_1_per_μm_eV": 2.3, "onset_above_band_gap_eV": 0.09, "onset_of_direct_absorption_at_10_per_μm_eV": 2.55, "direct_absorption_at_589_nm_per_μm": 0, "efficiency_of_an_ideal_solar_cell_0.5_μm_thick_by_direct_absorption_percent": 16.5}, "structure": {"cell": {"a": 7.316, "b": 7.433, "c": 10.395}, "sites": [["Fe", "4c", 0.25, 0.25, 0.25], ["Am", "4a", 0, 0, 0], ["Am", "4d", 0.25, 0.25, 0.75], ["Sb", "4b", 0, 0, 0.5], ["O", "4e", 0, 0.25, 0.1648], ["O", "4e", 0, 0.25, 0.5746], ["O", "4e", 0, 0.25, 0.8735], ["O", "16j", 0.1998, 0.0401, 0.3753]], "relaxed_in": "r²SCAN+U (U = 2.5 eV on Fe)", "starting_structure": "a guess, made by putting other elements into another crystal's structure, with its cell estimated from like compounds, by learned potentials and a fit to DFT's volumes"}, "ground_state": {"method": "r²SCAN+U", "program": "dft", "energy_above_hull_meV_per_atom": 0, "magnetic_order": "ferrimagnetic"}, "notes_on_the_results": {"notes": ["Every transition is moved up by 1.89 eV, which makes the least direct gap 2.20 eV, as in HSE06. That is also its band gap.", "The transition across r²SCAN+U's least direct gap, at the zone-boundary point k = (0.5, 0, 0.5), is forbidden or nearly so: its Kane energy 2|p|²/m is under 0.01 eV. No transition at that point up to 3.0 eV higher has a mean Kane energy of 1 eV.", "Some polarisation reaches 1 per μm at 2.22 eV, and at 2.33 eV all of them do, a spread of 0.10 eV. By axis, it is first reached at 2.30 eV along a, 2.22 eV along b and 2.33 eV along c. In between, the strongest absorption falls back to 1.6 per μm, at 2.31 eV.", "Up to 9 eV, the mean ε₂, smoothed by 0.1 eV, has peaks of 3.4 at 2.7 eV, 2.2 at 3.2 eV, 3.9 at 5.8 eV and 3.8 at 6.9 eV.", "The mean index rises by 0.4543 from 656 to 486 nm, for an Abbe number of 3.1, which doesn't count, since the crystal absorbs at or near those wavelengths.", "Sunlight (AM1.5G) offers 10.5 mA/cm² above the band gap of 2.20 eV, of which a film 500 nm thick on a mirror, with no reflection at its front, absorbs 9.4. With only the radiative loss of a perfect absorber with that gap, a film's efficiency would be 16.5%. That is as uncertain as the absorption near the edge.", "The shift exceeds the gap that it corrects, so the strength of the absorption near the edge is uncertain. Where that absorption is strong, the index is uncertain too, even at long wavelengths. In a magnet one shift for all transitions is crude, and those within an ion's own shell, which colour many such crystals, are missing. Its magnetic order, with its orbitals, has less symmetry than the given structure, and so adds to any difference between polarisations. Domains, or warmth, would average that part out. With Am, spin–orbit coupling could lower the edge by anything from almost nothing to about 1.2 eV, and no value from this spectrum is corrected for that. If p, d or f levels of Am and Sb form a band edge, spin–orbit coupling mixes them, which can brighten a weak or forbidden transition, though not one that parity forbids, and can shrink the spread between polarisations. r²SCAN+U misplaces the f levels of Am, so the transitions from or to them are unreliable.", "The order of its spins splits polarisations that the given structure makes alike, so the spread of the onsets is unsure, and the birefringence may owe something to that order."]}, "run_times": {"this_property": ["HSE06 single point with band energies, 2 runs (22 atoms, 3×3×3 k-mesh, bands at 7 k-points, spin-polarised): 11 to 12 min each on 16 vCPUs (Intel Xeon).", "PBEsol+U single point, 2 runs (22 atoms, 2×2×2 k-mesh, spin-polarised): 24 to 36 s each on 4 vCPUs (Intel Xeon).", "PBEsol+U search for the lowest filling of the orbitals (22 atoms, 2×2×2 k-mesh, spin-polarised, light settings): 63 s on 4 vCPUs (Intel Xeon).", "r²SCAN+U single point with independent-particle optics, 2 runs (22 atoms, 5×5×5 k-mesh, spin-polarised): 1.8 min (1 k-point for the optics, 84 empty bands) and 23 min (121 empty bands, k·p interpolation between the k-points) on 16 vCPUs.", "Together these used 13 vCPU-hours."]}}